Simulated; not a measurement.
{"formula": "LaTi2Rh2", "space_group": "I4/mmm", "property": "relaxed structure and formation energy", "method": {"name": "r²SCAN", "program": "dft", "known_error": "On alloys and other crystals with few anions or none in our tests, it missed measured formation enthalpies by 0.05 eV per atom and volumes by 1.5% on average. Its competing phases and elements may have used any of our builds. Put on one zero, their energies agreed within 0.13 meV per atom in nine of ten, but about one magnetic run in fifty ended in another state."}, "notes": ["A learned potential took the relaxation's first steps, and DFT finished it. No distortion of lower symmetry was looked for, except any that an order of spins or orbitals brings, so the crystal may be unstable against one.", "The hull is built from a list of measured and predicted phases of these elements, in the same method. Most of those were relaxed by a learned potential and then loosely by DFT, which in a few left the potential's cell as it was.", "In our tests the cohesive energies of 22 transition metals missed by 0.4 eV per atom on average, and a compound carries its elements' errors in proportion.", "The states at the Fermi level are averaged over about 0.1 eV.", "The formation energy is relative to double hcp La, ω-Ti (lower in r²SCAN than its usual form) and fcc Rh.", "Our list of phases has no other structure of this formula, so none was compared."], "values": {"formation_energy_eV_per_atom": -0.685, "energy_above_hull_meV_per_atom": 40, "cohesive_energy_eV_per_atom": 5.52, "band_gap_eV": 0.0, "states_at_fermi_level_per_eV_per_atom": 0.93, "unenhanced_sommerfeld_coefficient_mJ_per_K2_per_mol_of_atoms": 2.18, "density_g_per_cm3": 7.34, "volume_Å3_per_atom": 19.93, "magnetic_order": "none", "dimensions_of_bonding": 3, "is_polar": false, "nearest_neighbours_Å": {"Ti–Rh": 2.52, "La–Rh": 3.34}, "neighbours": {"La": "8 Rh at 3.34 Å and 8 Ti at 3.45 Å", "Ti": "4 Rh at 2.52 Å, 4 Ti at 3.04 Å and 4 La at 3.45 Å [distorted cuboctahedron]", "Rh": "4 Ti at 2.52 Å, 1 Rh at 2.74 Å and 4 La at 3.34 Å"}, "lowest_mixture_of_other_formulas": [{"formula": "Ti2Rh", "space_group": "I4/mmm", "share_of_atoms": 0.6, "formation_energy_eV_per_atom": -0.667, "structure_is_from": "the Materials Project"}, {"formula": "LaRh", "space_group": "P6_3/mmc", "share_of_atoms": 0.4, "formation_energy_eV_per_atom": -0.812, "structure_is_from": "Alexandria"}], "energy_above_that_mixture_meV_per_atom": 40}, "structure": {"cell": {"a": 4.302, "c": 10.768}, "sites": [["La", "2a", 0, 0, 0], ["Ti", "4d", 0, 0.5, 0.25], ["Rh", "4e", 0, 0, 0.3727]], "relaxed_in": "r²SCAN", "before_relaxation": {"source": "a calculated one from the Alexandria database", "space_group": "I4/mmm", "cell": {"a": 4.314, "c": 10.818}, "sites": [["La", "2a", 0, 0, 0], ["Ti", "4d", 0, 0.5, 0.25], ["Rh", "4e", 0, 0, 0.3737]]}}, "notes_on_the_results": {"notes": ["No lower state came from starting with parallel or opposed spins."]}, "run_times": {"relaxation_and_ground_state": ["The learned potential PET-MAD, first guess at the structure, which DFT may not use (5 atoms): 17 s on 4 vCPUs (AMD EPYC).", "r²SCAN single point, 17 runs: from 7 s (5 atoms, 400 k-points, light settings) to 24 s (10 atoms, 200 k-points, spin-polarised, light settings) on 4 vCPUs (AMD EPYC), summing to 4.0 min.", "r²SCAN relaxation (5 atoms, 400 k-points, 5 steps): 16 s on 4 vCPUs (AMD EPYC).", "r²SCAN single point with band energies (5 atoms, 512 k-points, bands at 199 k-points): 14 s on 4 vCPUs (AMD EPYC).", "Together these used 19 vCPU-minutes."]}}